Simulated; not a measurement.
{"formula": "Ba2NiN2", "space_group": "I4/mmm", "property": "band gap and magnetic moments under pressure", "method": {"name": "r²SCAN, from cells of slightly less and more volume with the shape and atoms relaxed, at 0 K", "program": "dft", "known_error": "In our tests of r²SCAN on nine mostly stiff crystals without moments, the gap's dE/d ln V was on average 1.0 eV from the measured one and its dE/dP 7 meV per GPa, though a soft crystal's error per GPa can be many times that, and those tests say nothing of a magnet's slopes."}, "notes": ["The remaining notes are on the crystal's structure and ground state.", "r²SCAN can choose the wrong magnetic order, or give one to a crystal that really has none."], "caution": "The crystal's structure or ground state is in some doubt; see the notes after the results.", "values": {"gap_slope_with_pressure_meV_per_GPa": -21.7, "gap_slope_with_log_volume_eV": 1.39, "least_direct_gap_slope_with_log_volume_eV": 1.71, "log_moment_slope_with_log_volume": 0.22, "hydrostatic_bulk_modulus_GPa": 64.1}, "structure": {"cell": {"a": 4.088, "c": 12.814}, "sites": [["Ba", "4e", 0, 0, 0.3541], ["Ni", "2a", 0, 0, 0], ["N", "4e", 0, 0, 0.1356]], "relaxed_in": "r²SCAN", "starting_structure": "a calculated one from the Alexandria database"}, "ground_state": {"method": "r²SCAN", "program": "dft", "energy_above_hull_meV_per_atom": 0, "band_gap_eV": 1.03, "magnetic_order": "antiferromagnetic", "kind_of_order_is_decided_in_this_method": false}, "notes_on_the_results": {"notes": ["With 2% less and more volume (steps of 0.02 in ln V), and the shape and atoms relaxed, in the same magnetic order, the pressure changes by +1.34 and −1.23 GPa, which is a bulk modulus of 64.1 GPa. Each 1% of volume changes a by 0.38% and c by 0.25%.", "The r²SCAN gap changes by −30 meV when squeezed and by +25 meV when stretched, so dE/d ln V is 1.39 eV and dE/dP is −21.7 meV per GPa.", "The least direct gap changes by −35 meV when squeezed and by +33 meV when stretched, so its dE/d ln V is 1.71 eV and its dE/dP is −26.7 meV per GPa.", "The integral of the spin density's size, which is 0.45 μB per atom, changes by −0.46% when squeezed and by +0.43% when stretched, so d ln m/d ln V is 0.22.", "The remaining notes are on the crystal's structure and ground state.", "The magnetic order is undecided, since the states that were compared may fill their orbitals differently.", "Without a U, the gap in r²SCAN of a compound with moments on an open d shell can be several times too narrow."]}, "run_times": {"this_property": ["r²SCAN relaxation in a fixed cell, 7 runs (10 atoms, 200 k-points, spin-polarised): from 12 s (1 step) to 24 s (4 steps) on 16 vCPUs, summing to 2.0 min.", "r²SCAN single point with band energies, 3 runs (10 atoms, 200 k-points, bands at 62 k-points, spin-polarised): 9 to 14 s each on 16 vCPUs, summing to 35 s.", "Together these used 42 vCPU-minutes."]}}